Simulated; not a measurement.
{"formula": "Sc2Co3Si5", "space_group": "C2/c", "property": "orbital make-up of the electronic states", "method": {"name": "r²SCAN, with Löwdin's projections of the states", "program": "our DFT code", "known_error": "In our tests on 61 crystals, our DFT code and VASP agreed within 0.05 eV on a centre and 1 point on a share nine times in ten, but another choice of orbitals often changes a share by 10 to 60% of itself, and typically moves a centre by 0.1 eV, or by 0.3 for an early metal's d and 0.7 for a metal's p."}, "notes": ["Our DFT code projects the states on free atoms' orbitals, made orthogonal by Löwdin's method, and our own script averages over energy, so counts and shares are approximate.", "A shell's centre is the mean energy of the middle 80% of its filled states, over all its element's atoms, and its marks are the means around their 10% and 90% points. Its count includes its share of the bonds, so a formally empty shell has one too.", "Energies are from the Fermi level, and states are counted down to −12 eV, or −17 for Sc 3d and Si 3p. A shell may have gaps between its marks, so its centre is a mean and needn't be a level. Weight in a distant band can pull a mark far out, and the centre too.", "Densities of states are of both spins, and are converged to about 5%, except beside narrow peaks and in dips. Those at the Fermi level are averaged over about 0.1 eV, so beside a steep edge they take in its tail.", "The rest of the states lies in shells that aren't named, such as most elements' outer s, or in no orbital, as between the atoms. Most metals' empty p shells aren't projected on, so their neighbours' counts and shares take in part of that weight.", "The d shell of Sc is wide enough to take in part of the neighbours' states, so its weight in the filled states and at the Fermi level can be too high.", "The remaining notes are on the crystal's structure and ground state.", "r²SCAN can give a metal moments that are too large, or that the real one lacks, and can choose the wrong order."], "caution": "The crystal's structure or ground state is in some doubt; see the notes after the results.", "values": {"filled_shells": {"Sc 3d": {"electrons_per_atom": 2.0, "centre_eV": -2.6, "lower_mark_eV": -7.2, "upper_mark_eV": -0.5}, "Co 3d": {"electrons_per_atom": 8.1, "centre_eV": -2.3, "lower_mark_eV": -4.3, "upper_mark_eV": -1.0}, "Si 3p": {"electrons_per_atom": 2.9, "centre_eV": -4.36, "lower_mark_eV": -8.8, "upper_mark_eV": -1.4}}, "states_at_the_fermi_level_per_eV_per_atom": 0.28, "mean_states_per_eV_per_atom_in_ranges_from_the_fermi_level": {"−1.5 to 0 eV": 0.61, "−0.3 to 0 eV": 0.36, "0 to 0.3 eV": 0.34, "0 to 1.5 eV": 0.37}, "shares_at_the_fermi_level_percent": {"Co 3d": 44, "Sc 3d": 26, "Si 3p": 22, "the rest": 8}, "states_at_the_fermi_level_per_eV_per_atom_of_its_element": {"Sc 3d": 0.37, "Co 3d": 0.42, "Si 3p": 0.12}}, "structure": {"cell": {"a": 10.365, "b": 11.144, "c": 5.315, "beta": 118.02}, "sites": [["Sc", "8f", 0.2314, 0.1402, 0.2346], ["Co", "4e", 0, 0.5024, 0.25], ["Co", "8f", 0.0961, 0.1401, 0.6283], ["Si", "4e", 0, 0.0145, 0.25], ["Si", "4e", 0, 0.2729, 0.25], ["Si", "4e", 0, 0.7094, 0.25], ["Si", "8f", 0.1697, 0.4042, 0.1698]], "relaxed_in": "r²SCAN", "starting_structure": "a calculated one from the Materials Project"}, "ground_state": {"method": "r²SCAN", "program": "our DFT code", "energy_above_hull_meV_per_atom": 0, "magnetic_order": "antiferromagnetic", "kind_of_order_is_decided_in_this_method": false}, "notes_on_the_results": {"notes": ["Within 1.5 eV of the Fermi level the density of states, per eV and atom and averaged over about 0.1 eV, is highest (1.16) at the lower end of that range. Within 1.5 eV of the Fermi level it is lowest (0.28) at the Fermi level.", "The remaining notes are on the crystal's structure and ground state.", "The crystal's relaxation began in space group Ibam with 20 atoms in the primitive cell, and didn't keep that symmetry.", "The magnetic order is undecided, since the lowest states are too close to rank with confidence."]}, "run_times": {"this_property": ["Our DFT code, r²SCAN single point with density of states (40 atoms, 112 k-points, 546-point k-mesh for the density of states, spin-polarised): 5.3 min on 16 vCPUs (Intel Xeon)."]}}